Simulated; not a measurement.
{"reaction": "GeMe3(OPh) → GeMe3 + OPh", "what": "Loss of OPh from trimethyl(phenoxy)germane as a radical, in the gas", "ligands": {"Me": "methyl", "OPh": "phenoxo"}, "about": "Each species is calculated as one uncharged molecule in vacuum, in its lowest form found, whatever its form in a real solid, liquid or vapour. Molecules are chosen to fill series, and some have never been made.", "series": ["Loss of OPh from MMe3(OPh) as a radical, in the gas", "Loss of X from GeMe3X as a radical, in the gas"], "method": {"program": "The DFT code, in Gaussian basis sets, with all electrons and scalar relativity (X2C).", "structures": "Shapes, conformers and spins were searched with the learned potential OrbMol-v2. The lowest few of each spin were then relaxed in PBE0-D3(BJ), which also gave the harmonic vibrations. That used x2c-TZVPPall on C and H, and the energies' basis on other atoms.", "energies": "Single points on those structures, each with a search for lower electronic states, in x2c-TZVPPall (quadruple zeta from K on) with added diffuse functions, and with no counterpoise correction. Open shells are unrestricted, and so is a singlet where that lowers it. Each species has the spin that is lowest in ωB97M-V, which is the main method. ωB97M(2) is a double hybrid.", "CCSD(T)": "On restricted Hartree–Fock orbitals, in x2c-TZVPPall, plus MP2's change on going to x2c-QZVPPall with added diffuse functions. Hf to Hg instead have cc-pwCVTZ-PP and cc-pwCVQZ-PP, with core potentials. The valence is correlated, with any shells just under it, and the rest is frozen. It isn't extrapolated to a complete basis.", "thermal_terms": "An ideal gas at 1 bar, of rigid rotors with PBE0-D3(BJ)'s unscaled harmonic vibrations. The entropy of modes under about 100 cm⁻¹ is damped by Grimme's formula. Only one conformer counts, so entropies and free energies of floppy molecules are rough. All the methods share these terms, and the spin–orbit shift.", "charges_and_bond_orders": "Intrinsic charges and spin populations come from the DFT code's own form of intrinsic atomic orbitals, and bond orders are Wiberg–Mayer indices in similar orbitals.", "spin_orbit_coupling": "Only degenerate radicals' first-order lowering is counted, from their PBE0 orbitals, or for a free atom from the DFT code's built-in PBE atom."}, "check_against_measurements": "This reaction counts as unchecked, as the check had too few cases like it. On 36 measured main-group bond enthalpies (nearly all to H, halogens or alkyls, and none of them to Ga or In), ωB97M-V is off by a mean of 10 kJ/mol (3.1%), and passes the marks that were set beforehand.", "check_of_the_search": "Of 139 random reactions that were searched again, with 2.5 times the effort and other random starts, 0 of 263 species and 2 of 32 saddles came out over 4 kJ/mol lower. The largest fall in a barrier was 41 kJ/mol (13%). The reaction enthalpies moved by a mean of 0.1 kJ/mol (0.04%). That leaves out 1 whose repeat hadn't ended.", "products_less_reactants": {"enthalpy_at_298_K_kJ_per_mol": {"ωB97M-V": 328.7, "PBE0-D3(BJ)": 315.7, "r²SCAN-D4": 306.8, "ωB97M(2)": 338.8, "CCSD(T)": 336.3}, "agreement": "The 5 values agree on its sign. They span 32 kJ/mol, or 10% of ωB97M-V's.", "its_parts_kJ_per_mol": {"ωB97M-V electronic energy": 340.1, "spin–orbit shift": 0.0, "PBE0-D3(BJ) zero-point energy": -12.0, "heating to 298 K": 0.7}, "PBE0-D3(BJ)_entropy_at_298_K_J_per_mol_K": 182, "ωB97M-V_Gibbs_energy_at_1_bar_kJ_per_mol": {"298 K": 274, "500 K": 235, "700 K": 196}, "D3(BJ)_dispersion's_part_of_PBE0's_value_kJ_per_mol": 15.6}, "the_broken_bond_in_PBE0-D3(BJ)": {"ligand": "OPh", "distances_Å": {"Ge–O": 1.813}, "bond_order": 0.7, "relaxed_force_constant_N_per_m": 308, "ligand's_intrinsic_charge_e": -0.5, "ligand's_Bader_charge_e": -0.7, "electronic_energy_to_part_the_unrelaxed_fragments_kJ_per_mol": 356, "their_relaxation_afterwards_kJ_per_mol": {"the rest": -4, "the ligand": -25}}, "ceilings_on_the_rate": {"method": "A rough ceiling, as no path was searched: the equilibrium constant, times the rate at which the two products would rejoin if every collision of hard spheres 5 Å across did so, and at most kT/h. A barrier to rejoining, a change of spin or the need to line up makes the real rate lower, perhaps by powers of ten. It's the forward rate alone, in the high-pressure limit, so a small molecule at a reactor's pressure can be far slower, and a surface far faster. The rates aren't checked against measurements, and an error of 10 kJ/mol changes one 8-fold at 300 °C. The methods share their entropies, whose error can be tenfold too, and isn't in the spread.", "200 °C": {"log10_of_the_rate_per_s": {"ωB97M-V": -16.8, "PBE0-D3(BJ)": -15.4, "r²SCAN-D4": -14.4, "ωB97M(2)": -17.9, "CCSD(T)": -17.7}, "spread_across_methods_in_powers_of_ten": 3.5, "in_ωB97M-V": {"set_by": "the products' parting", "ΔH_kJ_per_mol": 327, "log10_of_the_prefactor_of_exp(−ΔH/RT)_per_s": 19.3}}, "300 °C": {"log10_of_the_rate_per_s": {"ωB97M-V": -10.5, "PBE0-D3(BJ)": -9.3, "r²SCAN-D4": -8.5, "ωB97M(2)": -11.4, "CCSD(T)": -11.1}, "spread_across_methods_in_powers_of_ten": 2.9, "in_ωB97M-V": {"set_by": "the products' parting", "ΔH_kJ_per_mol": 326, "log10_of_the_prefactor_of_exp(−ΔH/RT)_per_s": 19.3}}, "400 °C": {"log10_of_the_rate_per_s": {"ωB97M-V": -6.0, "PBE0-D3(BJ)": -5.0, "r²SCAN-D4": -4.3, "ωB97M(2)": -6.8, "CCSD(T)": -6.6}, "spread_across_methods_in_powers_of_ten": 2.5, "in_ωB97M-V": {"set_by": "the products' parting", "ΔH_kJ_per_mol": 325, "log10_of_the_prefactor_of_exp(−ΔH/RT)_per_s": 19.2}}}, "species": [{"species": "GeMe3(OPh)", "name": "trimethyl(phenoxy)germane", "formula": "C9H14GeO", "spin": "singlet", "starts_relaxed": {"by the learned potential": 32, "by DFT, until clearly higher": 3}, "in_PBE0-D3(BJ)": {"bonds_to_the_centre": [{"ligand": "Me", "count": 3, "distances_Å": {"Ge–C": 1.933}, "bond_order": 0.91, "relaxed_force_constant_N_per_m": 273, "ligand's_intrinsic_charge_e": -0.23}, {"ligand": "OPh", "count": 1, "distances_Å": {"Ge–O": 1.813}, "bond_order": 0.7, "relaxed_force_constant_N_per_m": 308, "ligand's_intrinsic_charge_e": -0.5}], "angles_degrees": {"C–Ge–C": [112, 114], "C–Ge–O": [102, 107]}, "centre's_charge_e": {"intrinsic": 1.22, "Bader": 1.82}, "dipole_moment_D": 2.27, "highest_filled_level_eV": -6.44, "orbital_gap_eV": 6.11, "zero_point_energy_kJ_per_mol": 538.4, "entropy_at_298_K_J_per_mol_K": 481, "strongest_harmonic_infrared_bands_[cm⁻¹,km/mol]": [[836, 155], [846, 70], [1297, 269], [1534, 149], [1663, 91]], "atoms_Å": "Ge 0.000 0.000 0.000; C -1.818 0.261 0.603; H -1.933 1.266 1.009; H -2.517 0.132 -0.224; H -2.057 -0.462 1.383; C 0.589 1.328 -1.287; H 0.062 1.191 -2.232; H 0.387 2.332 -0.915; H 1.660 1.227 -1.467; C 0.365 -1.806 -0.609; H 1.433 -1.934 -0.784; H -0.168 -2.001 -1.541; H 0.040 -2.530 0.138; C 2.920 -1.054 1.768; C 4.303 -1.143 1.782; C 5.083 -0.022 1.537; C 4.465 1.194 1.283; C 3.083 1.291 1.267; C 2.297 0.165 1.506; O 0.948 0.261 1.523; H 2.304 -1.922 1.968; H 4.774 -2.096 1.990; H 6.163 -0.094 1.551; H 5.064 2.078 1.098; H 2.592 2.238 1.080"}}, {"species": "GeMe3", "name": "trimethylgermanium", "formula": "C3H9Ge", "spin": "doublet", "⟨S²⟩_in_ωB97M-V": 0.751, "starts_relaxed": {"by the learned potential": 16, "by DFT, until clearly higher": 1}, "in_PBE0-D3(BJ)": {"bonds_to_the_centre": [{"ligand": "Me", "count": 3, "distances_Å": {"Ge–C": 1.962}, "bond_order": 0.94, "relaxed_force_constant_N_per_m": 238, "ligand's_intrinsic_charge_e": -0.24}], "angles_degrees": {"C–Ge–C": [110]}, "centre's_charge_e": {"intrinsic": 0.71, "Bader": 1.12}, "centre's_intrinsic_spin_population": 0.85, "dipole_moment_D": 0.63, "highest_filled_level_eV": -5.24, "orbital_gap_eV": 3.33, "zero_point_energy_kJ_per_mol": 285.1, "entropy_at_298_K_J_per_mol_K": 354, "strongest_harmonic_infrared_bands_[cm⁻¹,km/mol]": [[592, 64], [840, 120], [3043, 33], [3132, 24], [3158, 20]], "atoms_Å": "Ge 0.000 0.000 0.000; C 1.305 0.403 -1.408; H 0.815 0.469 -2.379; H 1.784 1.363 -1.193; H 2.074 -0.368 -1.454; C -1.364 1.409 0.058; H -0.885 2.368 0.274; H -2.096 1.201 0.838; H -1.881 1.484 -0.898; C 0.912 -0.106 1.733; H 1.391 0.853 1.950; H 1.676 -0.882 1.718; H 0.201 -0.328 2.529"}}, {"species": "OPh", "name": "phenoxyl radical", "formula": "C6H5O", "smiles": "[O]c1ccccc1", "spin": "doublet", "⟨S²⟩_in_ωB97M-V": 0.799}], "run_times": ["search over shapes, conformers and spins, with the learned potential OrbMol-v2, 3 runs (12 to 25 atoms): 22 to 240 s each on 4 vCPUs (AMD EPYC).", "PBE0-D3(BJ) relaxations and vibrations, in the DFT code (25 atoms): 486 s on 16 vCPUs (Intel Xeon).", "single points in four functionals, with PBE0's charges and bond orders, in the DFT code (25 atoms): 135 s on 16 vCPUs (AMD EPYC).", "PBE0-D3(BJ) relaxations and vibrations, in the DFT code, 2 runs (12 to 13 atoms): 67 to 124 s each on 4 vCPUs (AMD EPYC).", "single points in four functionals, with PBE0's charges and bond orders, in the DFT code, 2 runs (12 to 13 atoms): 63 to 112 s each on 4 vCPUs (AMD EPYC).", "CCSD(T) in a triple-zeta basis, and MP2 in a quadruple-zeta one, in the DFT code (25 atoms): 38 s on one H200.", "CCSD(T) in a triple-zeta basis, and MP2 in a quadruple-zeta one, in the DFT code, 2 runs (12 to 13 atoms): 96 to 214 s each on 16 vCPUs (AMD EPYC).", "PBE0-D3(BJ) single points of the two unrelaxed fragments, in the DFT code (12 atoms): 10 s on 8 vCPUs (AMD EPYC)."]}